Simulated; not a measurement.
{"formula": "LaY3Mo4O14", "space_group": "P-1", "property": "relaxed structure and formation energy", "method": {"name": "r²SCAN+U (U = 2.7 eV on Mo)", "program": "our DFT code", "known_error": "On oxides and halides with a U in our tests, it missed measured formation enthalpies by 0.03 eV per atom and volumes by 1% on average. Its competing phases and elements may have used any of our builds. Put on one zero, their energies agreed within 0.13 meV per atom in nine of ten, but about one magnetic run in fifty ended in another state."}, "notes": ["A learned potential took the relaxation's first steps, and DFT finished it. No distortion of lower symmetry was looked for, except any that an order of spins or orbitals brings, so the crystal may be unstable against one.", "The hull is built from a list of measured and predicted phases of these elements, in the same method. Most of those were relaxed by a learned potential and then loosely by DFT, which in a few left the potential's cell as it was.", "The energies of the metals with a U, and of O₂, F₂ and Cl₂, each have a shift that is fitted to measured formation enthalpies.", "A label such as Y1 counts that element's sites, in the structure's order.", "The formation energy is relative to double hcp La, hcp Y (ferromagnetic in r²SCAN, unlike the real metal; the moments lower that metal by about 40 meV per Y atom), Mo's fitted energy and O₂'s fitted energy.", "In r²SCAN+U, our DFT code puts Mo₂O₃, of which our lists have no measured sample, 0.2 eV per Mo below a mixture of Mo and MoO₂, with the metal at its fitted energy. VASP, whose U acts on other orbitals, puts it 0.1 eV above. So the energy of a reaction in which trivalent Mo changes its valence is unsure by a few tenths of an eV per Mo, which can bear on the energy above the hull. The U also works against Mo–Mo bonds, and removes the pairs of MoO₂'s measured structure.", "The gap in r²SCAN+U may be too narrow, but a U on Mo or W can also open a gap in a crystal that is really a metal.", "r²SCAN+U can choose the wrong magnetic order, or give one to a crystal that really has none.", "With a U, an order of the d orbitals can distort a crystal far more than it really does."], "caution": "Some of these results are doubtful; see the notes after them.", "structure": {"cell": {"a": 7.306, "b": 7.318, "c": 7.346, "alpha": 60.28, "beta": 60.43, "gamma": 60.16}, "sites": [["La", "1a", 0, 0, 0], ["Y", "1b", 0, 0, 0.5], ["Y", "1f", 0.5, 0, 0.5], ["Y", "1g", 0, 0.5, 0.5], ["Mo", "1c", 0, 0.5, 0], ["Mo", "1d", 0.5, 0, 0], ["Mo", "1e", 0.5, 0.5, 0], ["Mo", "1h", 0.5, 0.5, 0.5], ["O", "2i", 0.1306, 0.1297, 0.611], ["O", "2i", 0.1591, 0.1706, 0.0891], ["O", "2i", 0.1662, 0.5694, 0.1029], ["O", "2i", 0.1668, 0.5897, 0.6592], ["O", "2i", 0.4082, 0.8414, 0.3282], ["O", "2i", 0.4191, 0.8317, 0.9139], ["O", "2i", 0.4253, 0.3999, 0.3411]], "relaxed_in": "r²SCAN+U (U = 2.7 eV on Mo)", "before_relaxation": {"source": "a guess, made by putting other elements into another crystal's structure, and relaxing or resizing it with learned potentials", "space_group": "R-3m", "cell": {"a": 7.264, "c": 17.837}, "sites": [["La", "3a", 0, 0, 0], ["Y", "9d", 0.5, 0, 0.5], ["Mo", "3b", 0, 0, 0.5], ["Mo", "9e", 0.5, 0, 0], ["O", "6c", 0, 0, 0.1298], ["O", "18h", 0.138, 0.862, 0.6981], ["O", "18h", 0.1408, 0.8592, 0.4459]]}}, "values": {"formation_energy_eV_per_atom": -2.949, "energy_above_hull_meV_per_atom": 2, "band_gap_eV": 0.71, "gap_is_direct": false, "least_direct_gap_eV": 0.96, "density_g_per_cm3": 6.02, "volume_Å3_per_atom": 12.71, "magnetic_order": "ferromagnetic", "kind_of_order_is_decided_in_this_method": true, "net_moment_μB_per_formula_unit": 8.0, "dimensions_of_bonding": 3, "is_polar": false, "nearest_neighbours_Å": {"Mo–O": 2.0, "Y–O": 2.21, "La–O": 2.35}, "neighbours": {"La": "8 O at 2.35 to 2.59 Å [distorted LaO₈ cube]", "Y1, Y2 and Y3": "8 O at 2.21 to 2.56 Å", "Mo1, Mo2, Mo3 and Mo4": "6 O at 2.00 to 2.08 Å [MoO₆ octahedron, angles 79 to 101°]", "O1": "3 Y (1 at 2.21 and 2 at 2.22 Å) and 1 La at 2.35 Å", "O2, O3 and O6": "2 Mo at 2.00 to 2.07 Å (127 to 129° apart), 1 Y at 2.43 to 2.52 Å and 1 La at 2.52 to 2.59 Å", "O4, O5 and O7": "2 Mo at 2.00 to 2.08 Å (127 to 129° apart) and 2 Y at 2.42 to 2.56 Å"}, "shortest_distances_of_other_pairs_Å": {"La–Mo": 3.65, "Y–Y": 3.65, "Y–Mo": 3.65, "Mo–Mo": 3.65, "La–Y": 3.67}, "lowest_mixture_of_other_formulas": [{"formula": "Y2Mo2O7", "space_group": "I4_1/a", "share_of_atoms": 0.75, "formation_energy_eV_per_atom": -2.962, "structure_is_from": "the Materials Project"}, {"formula": "La2Mo2O7", "space_group": "I4_1/a", "share_of_atoms": 0.25, "formation_energy_eV_per_atom": -2.919, "structure_is_by_analogy": true}], "energy_above_that_mixture_meV_per_atom": 2}, "notes_on_the_results": {"notes": ["The crystal's relaxation began in space group R-3m with 22 atoms in the primitive cell, and didn't keep that symmetry.", "Through its 8 O, La shares edges with 6 Y and 6 Mo. Through its 8 O, each Y shares edges with 2 La, 4 Y and 6 Mo. Through their 6 O, Mo1 to Mo3 each share edges with 2 La and 4 Y, and corners with 6 Mo (Mo–O–Mo 127 to 129°). Through its 6 O, Mo4 shares edges with 6 Y, and corners with 6 Mo (Mo–O–Mo 127 to 129°).", "The La₂Mo₂O₇ in the mixture lies 69 meV per atom below a measured form, which is in space group Pnnm (COD 1005043).", "Another structure of this formula, one built by analogy with a form of LaTb₃Mo₄O₁₄, in space group C2/m, is level with the crystal, and has nearly the same volume.", "The gap depends on the magnetic order: on the k-points of the final runs in r²SCAN+U, an order with opposed spins at +9.6 meV per Mo has a gap about 0.4 eV wider than the given order's.", "Occupations of the d shells' natural orbitals, out of 1 for each spin, with U = 2.7 eV on Mo: Mo4, majority 0.97, 0.96, 0.38, 0.35, 0.30 and minority 0.33, 0.31, 0.19, 0.14, 0.13; Mo2, majority 0.97, 0.95, 0.38, 0.36, 0.31 and minority 0.33, 0.31, 0.18, 0.15, 0.13; Mo1, majority 0.97 × 2, 0.38, 0.36, 0.31 and minority 0.33, 0.31, 0.19, 0.14, 0.12; Mo3, majority 0.97 × 2, 0.38, 0.36, 0.29 and minority 0.33, 0.31, 0.19, 0.14, 0.12.", "The electrons with a U may settle in several states, and this is the lowest that a search found in this cell. The orbitals with a U have less symmetry than the starting structure, and the atoms were free to follow.", "The band gap is indirect, from a point near k = (0.2, −0.39, 0.06) to Γ. Both edges of the gap belong to the majority spin. The least direct gap within one spin lies at a point near k = (0.12, −0.3, 0.06). Here k is in the reciprocal axes of the conventional cell."]}, "run_times": {"relaxation_and_ground_state": ["The learned potential PET-MAD, first guess at the structure, which DFT may not use (22 atoms): 19 s on 4 vCPUs (AMD EPYC).", "Our DFT code, r²SCAN+U single point, 6 runs (22 atoms, 50 k-points, spin-polarised): 24 s to 1.7 min each on 4 vCPUs (AMD EPYC), summing to 6.0 min.", "Our DFT code, r²SCAN+U single point, 39 runs: from 8 s (22 atoms, 3×3×3 k-mesh, spin-polarised, light settings) to 54 s (44 atoms, 32 k-points, spin-polarised, light settings) on 16 vCPUs (AMD EPYC), summing to 21 min.", "Our DFT code, r²SCAN+U search for the lowest filling of the orbitals, 3 runs (22 atoms, spin-polarised, light settings): from 20 s (12 k-points) to 9.3 min (2×2×2 k-mesh) on 4 vCPUs, summing to 13 min.", "Our DFT code, r²SCAN+U relaxation, 7 runs (spin-polarised): from 38 s (22 atoms, 5×5×5 k-mesh, 2 steps) to 1.8 min (22 atoms, 4×4×4 k-mesh, 14 steps) on 16 vCPUs (AMD EPYC), summing to 7.8 min.", "Our DFT code, r²SCAN+U single point with band energies, 3 runs (22 atoms, 144 k-points, spin-polarised): from 28 s (bands at 15 k-points) to 66 s (bands at 245 k-points) on 16 vCPUs (AMD EPYC), summing to 2.3 min.", "Together these used 9.7 vCPU-hours."]}}